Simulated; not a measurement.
{"formula": "Pu3HfO7", "space_group": "Cmcm", "property": "band gap", "method": {"name": "HSE06, without phonons or spin–orbit coupling", "program": "dft", "known_error": "We have no test on such magnets, and in our tests on four magnetic dioxides of actinides HSE06 missed the measured gap by 0.3 eV on average."}, "notes": ["The least direct gap is taken within one spin.", "HSE06's band edges were sought on its k-mesh, at points where the ground state's bands lie at or near their edges, and where its own levels pointed to a narrower gap. So a place that symmetry doesn't fix is usually taken from those bands, and is only rough.", "HSE06 with spin–orbit coupling isn't set up here for magnets.", "Spin–orbit coupling, which is left out, splits a partly filled f shell, and may change this gap markedly.", "Coordinates of k are in the reciprocal axes of the conventional cell.", "The remaining notes are on the crystal's structure and ground state.", "A partly filled 5f shell has several states in r²SCAN, and a calculation can end in one that is up to 0.1 eV per atom above the lowest, with another gap and another ranking of the magnetic orders.", "r²SCAN can give a metal moments that are too large, or that the real one lacks, and can choose the wrong order."], "caution": "Some of these results are doubtful; see the notes after them.", "structure": {"cell": {"a": 7.515, "b": 10.779, "c": 7.696}, "sites": [["Pu", "4a", 0, 0, 0], ["Pu", "8g", 0.2338, 0.2643, 0.25], ["Hf", "4b", 0, 0.5, 0], ["O", "4c", 0, 0.1353, 0.25], ["O", "4c", 0, 0.4283, 0.25], ["O", "4c", 0, 0.8706, 0.25], ["O", "16h", 0.2096, 0.374, 0.5297]], "relaxed_in": "r²SCAN", "starting_structure": "a guess, made by putting other elements into another crystal's structure, and relaxing or resizing it with learned potentials"}, "values": {"band_gap_eV": 0.94, "gap_type": "indirect, but nearly direct", "valence_top_at": "near k = (0.6, 0, 0)", "conduction_bottom_at": "zone-boundary point k = (0.5, 0.5, 0)", "least_direct_gap_eV": 0.96, "least_direct_gap_at": "zone-boundary point k = (0.5, 0.5, 0)", "band_gap_with_spin_orbit_eV": null}, "ground_state": {"method": "r²SCAN", "program": "dft", "energy_above_hull_meV_per_atom": 10, "band_gap_eV": 0.0, "band_gap_with_spin_orbit_eV": 0.0, "magnetic_order": "ferromagnetic"}, "notes_on_the_results": {"notes": ["Both edges belong to the majority spin.", "HSE06's state is the lower of two that were found with the d or f orbitals filled differently, by 8 meV per atom.", "The structure was relaxed as a metal's, since r²SCAN leaves it no gap.", "The remaining notes are on the crystal's structure and ground state.", "The ground state's moments on plutonium are the spins alone, without the orbital moments that spin–orbit coupling brings. The real moments on plutonium, and their order, may be quite different, or they may vanish.", "r²SCAN puts the filled 5f levels of plutonium too high and the empty ones too low, which can close a gap, and then makes its magnetic order unreliable. Such salts are usually insulators, so the real crystal may well have a gap."]}, "run_times": {"this_property": ["HSE06 single point with band energies (22 atoms, 48 k-points, bands at 8 k-points, spin-polarised): 19 min on 16 vCPUs (Intel Xeon).", "HSE06 single point with band energies, 2 runs (22 atoms, 48 k-points, bands at 8 k-points, spin-polarised): 10 to 19 min each on 32 vCPUs (Intel Xeon).", "PBEsol+U single point, 2 runs (22 atoms, 8 k-points, spin-polarised): 45 to 90 s each on 4 vCPUs (Intel Xeon).", "PBEsol+U search for the lowest filling of the orbitals (22 atoms, 8 k-points, spin-polarised, light settings): 20 min on 4 vCPUs (Intel Xeon).", "Together these used 22 vCPU-hours."]}}